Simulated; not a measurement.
{"formula": "MoCrSi4", "space_group": "C2/m", "property": "electric field gradients and quadrupole couplings", "method": {"name": "r²SCAN", "program": "dft", "known_error": "In our tests on 74 crystals, 83 quadrupole couplings of various elements lay typically 10% from the measured ones, and within 25% four times in five, though small ones can be far off."}, "notes": ["The gradients are for atoms at rest. Vzz is the tensor's principal value of largest size. A coupling is the size of eQVzz/h, for the isotope's tabulated quadrupole moment Q (Stone, IAEA, INDC(NDS)-0833, 2021). A site's number counts its element's sites in the structure's order.", "The remaining notes are on the crystal's structure and ground state.", "r²SCAN puts the magnetic metals Cr, Fe and Co too low in energy beside many of their compounds, so one that has been made can seem unstable, most of all where that element is among its competing phases."], "caution": "Some of these results are doubtful; see the notes after them.", "structure": {"cell": {"a": 8.271, "b": 3.139, "c": 6.253, "beta": 112.13}, "sites": [["Mo", "2a", 0, 0, 0], ["Cr", "2c", 0, 0, 0.5], ["Si", "4i", 0.3363, 0, 0.6601], ["Si", "4i", 0.3371, 0, 0.1776]], "relaxed_in": "r²SCAN", "starting_structure": "a calculated one from the Alexandria database"}, "values": {"sites": {"Mo": {"Vzz_1e21_V_per_m2": -8.53, "asymmetry": 0.34, "isotope": "95Mo", "quadrupole_coupling_size_MHz": 4.54, "highest_NQR_line_MHz": 1.33}, "Cr": {"Vzz_1e21_V_per_m2": -3.41, "asymmetry": 0.6, "Vzz_axis": "towards a neighbouring Si", "isotope": "53Cr", "quadrupole_coupling_size_MHz": 12.4, "highest_NQR_line_MHz": 6.55}, "Si1": {"Vzz_1e21_V_per_m2": -0.98, "asymmetry": 0.07}, "Si2": {"Vzz_1e21_V_per_m2": -1.94, "asymmetry": 0.23}}}, "ground_state": {"method": "r²SCAN", "program": "dft", "energy_above_hull_meV_per_atom": 24, "magnetic_order": "none"}, "notes_on_the_results": {"notes": ["By Löwdin's projections, Cr's d orbitals hold 5.58 electrons, and dxy + dx²−y² − (dxz + dyz)/2 − dz² is −0.13, with z along the axis of Vzz. These counts move charge from anions to cations, so they compare only between sites with like neighbours, and to about 0.03 electron. A positive imbalance makes Vzz more positive, but uneven p orbitals, which aren't counted, often outweigh it.", "At Mo, Si1 and Si2, a coarser mesh of k-points may change the gradient by up to a quarter, or by 0.04 × 10²¹ V/m² where it is small."]}, "run_times": {"this_property": ["r²SCAN single point with electric field gradients, 2 runs (6 atoms): 10 s (2,800 k-points) and 19 s (5,940 k-points) on 16 vCPUs (AMD EPYC).", "r²SCAN single point (6 atoms, 1,152 k-points): 14 s on 4 vCPUs (AMD EPYC).", "Together these used 8.7 vCPU-minutes."]}}